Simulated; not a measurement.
{"formula": "La2CoAu", "space_group": "Amm2", "property": "optical response and colour of a metal", "method": {"name": "r²SCAN", "program": "dft", "known_error": "In our tests on 21 metals, its reflectance near 633 nm missed the measured one by 4 percentage points in the median, but by 19 to 28 in copper, TiN and AuAl₂, and in an earlier test by 38 in VN."}, "notes": ["The spectrum is that of independent particles, without local fields or spin–orbit coupling. The free electrons' damping isn't calculated, but taken as 0.1 eV. The transitions between bands are smeared by 0.1 eV, and their lifetimes, which would smooth peaks and dips, are left out.", "A reflectance is a flat surface's at normal incidence, and the colour is that of its mirror reflection in daylight. They and ε are means over polarisations. The film is free-standing and has that mean ε, and the sunlight is AM1.5G. The sphere is far smaller than the wavelength, and a value for a range is a mean over photon energy.", "r²SCAN puts the filled d bands of Au too high, so any transitions from them begin too low, in a true metal by some tenths of an eV. r²SCAN misplaces the f levels of La, so the transitions from or to them are unreliable.", "The lowest plasmon is taken as the first energy at which ε₁ rises through zero with an ε₂ under 2, or under 5 if that zero is sharp. The strongest peak of energy loss can lie far higher. Over 8 eV ε₁ often grazes zero, so the plasmon can be many eV wide, and another zero could have counted. Its energy hasn't been tested against measurement.", "The remaining notes are on the crystal's structure and ground state.", "r²SCAN puts the magnetic metals Cr, Fe and Co too low in energy beside many of their compounds, so one that has been made can seem unstable, most of all where that element is among its competing phases."], "structure": {"cell": {"a": 4.554, "b": 4.21, "c": 10.402}, "sites": [["La", "2a", 0, 0, 0], ["La", "2b", 0.5, 0, 0.3022], ["Co", "2a", 0, 0, 0.7823], ["Au", "2b", 0.5, 0, 0.5954]], "relaxed_in": "r²SCAN", "starting_structure": "a calculated one from the Alexandria database"}, "values": {"unscreened_plasma_energy_of_free_electrons_eV": 3.98, "least_unscreened_plasma_energy_over_polarisations_eV": 3.73, "polarisation_of_plasmon_and_onset": "along a", "lowest_plasmon_eV": 11.22, "interband_onset_eV": null, "reflectance_percent": {"450 nm": 52, "550 nm": 55, "633 nm": 61, "650 nm": 61}, "permittivity_at_633_nm": {"ε1": -6.7, "ε2": 21}, "interband_ε2": {"0.5 eV": 43, "0.75 eV": 39, "1 eV": 35, "1.25 eV": 27, "1.5 eV": 26, "2 eV": 19, "3 eV": 10, "5 eV": 6.1}, "plasmonic_quality_−ε1/ε2_at_633_nm": 0.32, "colour_CIELAB": {"L*": 80, "a*": 1, "b*": 4, "C*": 4}, "sunlight_absorbed_by_an_opaque_piece_percent": 40, "daylight_through_a_10_nm_film_percent": 26, "width_of_hyperbolic_range_eV": 0.0, "absorption_of_a_small_sphere_in_water_um2_per_um3": {"400 to 700 nm": 20, "700 to 1350 nm": 5.3}, "mean_interband_ε2_from_800_to_2500_nm": 34}, "ground_state": {"method": "r²SCAN", "program": "dft", "energy_above_hull_meV_per_atom": 151, "magnetic_order": "none"}, "notes_on_the_results": {"notes": ["The free electrons' plasma energy is 3.98 eV (4.2 along a, 4.0 along b and 3.7 along c). The plasmon is given for light polarised along a, where the crystal conducts best. That polarisation's ε₁ first rises through zero at 2.17 eV, but with an ε₂ of 12 that is too damped to count as a plasmon. The lowest zero that is sharp, or has little loss, is the plasmon at 11.22 eV.", "Up to 8 eV, the mean ε₂ of the transitions between bands has a local peak of 7.5 at 5.3 eV. For light polarised along a, the ε₂ of the transitions between bands is already over 1 at 0.3 eV, the lowest energy that is looked at, so no onset is given. A clear window, in which it stays under 1 just above the plasmon, is looked for only where the plasmon lies under 5 eV.", "At 633 nm, depending on the polarisation, it reflects 55% along a, 63% along b and 64% along c, a contrast of 9 points.", "The absorption of a small sphere of it in water has no strong, clear peak between 0.5 and 5 eV, but rises to 63 μm² per μm³ by 5 eV. The sphere's plasmon needs ε₁ near −3.5 and a small ε₂.", "From 0.65 eV to 1.65 eV, ε₁ is negative for one polarisation and positive for another, and that is the widest of several such stretches. But to count as hyperbolic it has to be larger in size than ε₂ in both, and no such range is 0.05 eV wide. Within that stretch it comes nearest at 0.97 eV, where ε is −17 + 34i along a, −5.5 + 40i along b and 14 + 35i along c."]}, "run_times": {"this_property": ["r²SCAN single point with independent-particle optics (4 atoms, 640 k-points, 320-point k-mesh for the optics, 88 bands, k·p interpolation between the k-points): 3.2 min on 4 vCPUs (Intel Xeon)."]}}